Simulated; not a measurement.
{"formula": "Zr6Fe0.25Pt0.75Sb2", "space_group": "P-62m", "property": "random alloy", "of": {"alloy": "Zr6Fe1-xPtxSb2", "x": 0.75}, "method": {"name": "r²SCAN on a special quasirandom cell of 108 atoms, at 0 K and without the entropy of mixing", "program": "The DFT code, and icet 4.0 for the arrangement", "known_error": "We have no test on such alloys, and in our tests on eight alloys of two metals, the mixing energy missed the measured or fitted one by 17 meV per atom on average, and by 48 in Cu–Au."}, "notes": ["In our tests two codes' mixing energies differed by up to 1.3 meV per atom, which here would be 0.06 eV in the interaction parameter.", "In our tests on metals, r²SCAN made strong magnets' moments 14% too large on average, and gave moments to many that have no magnetic order, which can also shift a mixing energy.", "Without a U, r²SCAN's gap in a compound with moments on an open d shell can be several times too narrow, or missing.", "The cell holds only 3 Fe atoms, so it is a rough stand-in for a random alloy.", "The distances are means over each shared site's 6 nearest atoms.", "r²SCAN puts the magnetic metals Cr, Fe and Co too low in energy beside many of their compounds, so one that has been made can seem unstable, most of all where that element is among its competing phases. In our tests, the formation energies of CoSb, Co₂P, Zr₂Co, HfCo₂, FeGe, FeSi and Cr₃Si lay about 0.1 to 0.2 eV per atom above measured ones, but those of Pt's alloys with Cr or Fe (CrPt₃, FePt, FePt₃ and Fe₃Pt) lay about as far below."], "values": {"mixing_energy_meV_per_atom": 0.9, "interaction_parameter_eV_per_shared_site": 0.043, "formation_energy_eV_per_atom": -0.75, "net_spin_moment_μB_per_atom": 0.0, "mean_sizes_of_spin_moments_in_atomic_spheres_μB": {"Fe": 0.45}, "density_g_per_cm3": 8.04, "volume_Å3_per_atom": 21.82, "volume_above_vegards_law_percent": -0.3, "mean_nearest_neighbour_distances_Å": {"Zr–Fe": 2.57, "Zr–Pt": 2.71}}, "structure": {"cell": {"a": 7.838, "c": 3.691}, "sites": [["Zr", "3f", 0.4049, 0, 0], ["Zr", "3g", 0.7527, 0, 0.5], [{"Fe": 0.25, "Pt": 0.75}, "1a", 0, 0, 0], ["Sb", "2d", "1/3", "2/3", 0.5]], "relaxed_in": "r²SCAN", "starting_structure": "one between the relaxed Zr6FeSb2 and Zr6PtSb2, both begun in the structure of Zr6FeSb2, which is a calculated one from the Materials Project"}, "ground_state": {"method": "r²SCAN", "program": "dft", "energy_above_hull_meV_per_atom": 1}, "notes_on_the_results": {"notes": ["The mixing energy takes the end members on the cell's own k-points, and would be 0.5 meV per atom with them on their usual meshes. In our tests on small cells of metals, the k-points left errors of up to 4 meV per atom in the mixing energy.", "The cell's spins were started in the antiferromagnetic order that was found for Zr6FeSb2. No other start was tried, so a lower state may exist, and a real alloy's spins may be disordered. The mixing energy is taken from each end member's own lowest state, which for Zr6PtSb2 has no moments.", "Of its spins, 1 of the 3 on Fe ended reversed.", "The structure is the supercell's average, in Zr6FeSb2's symmetry, and the atoms lie up to 0.14 Å from its sites. A learned potential took the relaxation's first steps, and DFT finished it.", "The formation energy is relative to ω-Zr (lower in r²SCAN than its usual form), fcc Pt, ferromagnetic bcc Fe and rhombohedral Sb."]}, "run_times": {"this_property": ["r²SCAN single point, 12 runs (9 atoms): from 11 s (275 k-points, light settings) to 64 s (624 k-points, spin-polarised) on 4 vCPUs (AMD EPYC), summing to 6.5 min.", "r²SCAN single point, 11 runs (spin-polarised): from 19 s (18 atoms, 5×5×5 k-mesh, light settings) to 2.4 min (36 atoms, 156 k-points) on 16 vCPUs (AMD EPYC), summing to 11 min.", "r²SCAN relaxation (9 atoms, 250 k-points, spin-polarised, 6 steps): 20 s on 16 vCPUs (AMD EPYC).", "r²SCAN single point with band energies (18 atoms, 312 k-points, bands at 128 k-points, spin-polarised): 2.0 min on 16 vCPUs (AMD EPYC).", "r²SCAN single point with density of states (18 atoms, 64 k-points, 512-point k-mesh for the density of states, spin-polarised): 40 s on 16 vCPUs (AMD EPYC).", "r²SCAN+SOC single point with density of states (18 atoms, 64 k-points, 512-point k-mesh for the density of states): 12 min on 16 vCPUs (AMD EPYC).", "The learned potential PET-MAD, first guess at the structure, which DFT may not use (9 atoms): 11 s on 4 vCPUs (Intel Xeon).", "r²SCAN single point, 5 runs (9 atoms): from 9 s (275 k-points, light settings) to 19 s (637 k-points) on 4 vCPUs (AMD EPYC), summing to 75 s.", "r²SCAN single point (108 atoms, 48 k-points, spin-polarised): 29 min on 32 vCPUs (Intel Xeon).", "r²SCAN single point, 2 runs: 20 s (9 atoms, 576 k-points) and 52 s (18 atoms, 288 k-points, spin-polarised) on 16 vCPUs (AMD EPYC).", "r²SCAN relaxation (9 atoms, 250 k-points, 6 steps): 25 s on 4 vCPUs (AMD EPYC).", "r²SCAN relaxation (108 atoms, 3×3×3 k-mesh, spin-polarised, 7 steps): 72 min on 32 vCPUs (AMD EPYC).", "r²SCAN single point with band energies (9 atoms, 275 k-points, bands at 132 k-points): 14 s on 16 vCPUs (AMD EPYC).", "The learned potential PET-OMat, relaxations of the shaken end members, with the choice of their supercell (108 atoms): 35 s on 4 vCPUs (Intel Xeon).", "icet and the learned potential PET-OMat, search for a special quasirandom structure, and its relaxation to start DFT from (108 atoms): 38 s on 4 vCPUs (Intel Xeon).", "Together these used 62 vCPU-hours.", "Of these, the runs added for a random alloy's supercell (methods run: r²SCAN, a learned potential) used 59 vCPU-hours.", "A calculation may also rest on runs that weren't added for it.", "Its runs, timed or not, include those on its pure end members."]}}